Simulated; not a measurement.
{"material": "amorphous Si₂N₂O", "defect": "C in place of O", "method": "These results are calculated by density functional theory, in the hybrid HSE06 unless a key names another functional. The film is modelled by 6 periodic cells, with no surface, which were chosen from 32 for a low energy, a wide gap and few dangling bonds. First the learned potential PET-MAD-S 1.6 quenched 1 from the melt at about 60 K/ps, with springs to keep hot anions from pairing; learned NEP potentials quenched 5 from the melt at about 4 K/ps and a chosen density, with springs against gas molecules, and the learned PET-MAD-S 1.6 annealed those. r²SCAN then aged each by keeping whichever of over 100 local disturbances lowered it, and r²SCAN+rVV10 relaxed it to zero stress. Plain r²SCAN then relaxed its atoms once more. Each site is a random O atom of a cell. The film only relaxes about the defect, and isn't melted or annealed with it, so an impurity that was there during growth may be bonded otherwise. Our plane-wave PAW DFT code relaxed each charge at fixed volume and spin, first in r²SCAN (500 eV) from distorted starts and from the neighbouring charges' structures, and then in HSE06 (450 eV) from the best of those, at the k-point (¼, ¼, ¼), with Γ too for the band edges. Spin–orbit coupling and zero-point motion are left out. Charged cells have Kumagai and Oba's correction, and vertical levels that of Gake et al., both in our own code, with the film's dielectric constants from perturbation theory in r²SCAN, at Γ in one to three of its cells.", "known_error": "In our tests, mostly on vacancies, H and main-group guests in oxides and nitrides, a site's thermodynamic level in HSE06 moved by 0.05 eV in VASP at the same structures (root mean square), by 0.2 in a cell four times as large, and by 0.2 with 60% more starts, which moved a mean of six sites by 0.1. Most hardly moved, and a few by 1 eV or more. Those starts moved HSE06's vertical levels by 0.4 eV, and formation energies in both HSE06 and r²SCAN by 0.2, apart from two sites in Si₃N₄. Where we compared them, HSE06's gaps of such cells lay from about 1.5 eV under measured ones (SiO₂ and AlN) to about 1 over (Nb₂O₅), so whether a level near an edge is in a real film's gap isn't settled.", "check_against_measurements": "We found no measured level of an identified defect in an amorphous nitride. In HSE06, eleven vertical levels in amorphous oxides were 0.9 eV from measured absorption, photoemission and detrapping energies (root mean square), which misses our bar of 0.6, though an absorption also has the attraction that these leave out. The error in a change was 1.2 eV, against 2.1 for predicting none. HSE06's thermodynamic levels in two silicate glasses failed against redox potentials in melts: under 80% of pairs were in order, and changes were worse than predicting none. A melt compensates each charge and these cells don't, and the errors follow the defect's charge, by about 1 eV for each unit.", "definitions": "A level is the Fermi level at which two relaxed charges are equal in energy, whatever barrier lies between them. A vertical level keeps the atoms of its first charge, and has no attraction between electron and hole. Each method's edges are its own highest filled and lowest empty levels of the same cell with nothing added. They can be tail states, and they and the film's own traps can lie on the miscoordinated atoms that a fast quench leaves. U is the level at which a charge gains an electron less that at which it loses one. It is given only at sites where every carrier is on or beside the defect, so its mean needn't be the difference of the mean levels. A carrier counts as spread if under about half of it lies in a sphere of 15 atoms' volume. So small a cell can't hold a shallow, hydrogen-like state. A state with no unpaired electron is spin-restricted. Each method has its own state of each charge, which is the lowest that it found, except that one with a spread carrier has to be 0.7 eV lower to count, and one with a carrier trapped elsewhere 0.5 eV. Charges that weren't tried can be lower, as the film itself can trap further carriers. A bond is any contact within 0.45 Å of the covalent radii's sum that no third atom bridges at over 80°. Formation energies have the Fermi level at the method's own valence edge, and exchange atoms with graphite and O₂ molecules. They leave out what the glass itself gained, where undoing the defect shows a gain.", "charges_tried": ["+2", "+1", "0", "−1", "−2"], "sites": 6, "levels": [{"charges": "+2/+1", "above_valence_edge_in_hse06_ev": {"mean": 0.42, "standard_deviation": 0.83, "sites": 6}, "below_conduction_edge_in_hse06_ev": {"mean": 4.26, "standard_deviation": 0.67, "sites": 6}, "above_valence_edge_by_site_in_hse06_ev": [1.49, 0.21, -0.32, 0.82, -0.67, 1.01], "above_valence_edge_where_all_carriers_are_on_or_beside_the_defect_in_hse06_ev": {"mean": 0.64, "standard_deviation": 0.71, "sites": 5}, "above_valence_edge_in_r2scan_ev": {"mean": -0.26, "standard_deviation": 0.78, "sites": 6}, "notes_on_hse06": ["At 2 of the 6 sites it lies below the valence edge, so charge +2 is at best metastable.", "At 1 of the 6 sites a carrier lies mainly on the film's atoms beyond the defect's first neighbours at charge +1, in a trap that the film has anyway or that the defect made."]}, {"charges": "+1/0", "above_valence_edge_in_hse06_ev": {"mean": 1.32, "standard_deviation": 0.83, "sites": 6}, "below_conduction_edge_in_hse06_ev": {"mean": 3.37, "standard_deviation": 0.8, "sites": 6}, "above_valence_edge_by_site_in_hse06_ev": [1.3, 1.4, 0.57, 2.48, 0.23, 1.93], "above_valence_edge_where_all_carriers_are_on_or_beside_the_defect_in_hse06_ev": {"mean": 1.54, "standard_deviation": 0.71, "sites": 5}, "above_valence_edge_in_r2scan_ev": {"mean": 0.58, "standard_deviation": 0.76, "sites": 6}, "notes_on_hse06": ["At 1 of the 6 sites a carrier lies mainly on the film's atoms beyond the defect's first neighbours at charge +1, in a trap that the film has anyway or that the defect made."]}, {"charges": "0/−1", "above_valence_edge_in_hse06_ev": {"mean": 2.18, "standard_deviation": 0.49, "sites": 6}, "below_conduction_edge_in_hse06_ev": {"mean": 2.5, "standard_deviation": 0.29, "sites": 6}, "above_valence_edge_by_site_in_hse06_ev": [2.74, 2.65, 1.41, 2.23, 2.05, 2.0], "above_valence_edge_in_r2scan_ev": {"mean": 1.48, "standard_deviation": 0.49, "sites": 6}}, {"charges": "−1/−2", "above_valence_edge_in_hse06_ev": {"mean": 3.08, "standard_deviation": 0.55, "sites": 6}, "below_conduction_edge_in_hse06_ev": {"mean": 1.61, "standard_deviation": 0.42, "sites": 6}, "above_valence_edge_by_site_in_hse06_ev": [3.88, 3.47, 2.58, 2.88, 2.45, 3.19], "above_valence_edge_in_r2scan_ev": {"mean": 2.48, "standard_deviation": 0.53, "sites": 6}}, {"charges": "+2/0", "above_valence_edge_in_hse06_ev": {"mean": 0.87, "standard_deviation": 0.77, "sites": 6}, "below_conduction_edge_in_hse06_ev": {"mean": 3.81, "standard_deviation": 0.67, "sites": 6}, "above_valence_edge_by_site_in_hse06_ev": [1.4, 0.81, 0.12, 1.65, -0.22, 1.47], "above_valence_edge_in_r2scan_ev": {"mean": 0.16, "standard_deviation": 0.7, "sites": 6}, "notes_on_hse06": ["At 1 of the 6 sites it lies below the valence edge, so charge +2 is at best metastable."]}, {"charges": "+1/−1", "above_valence_edge_in_hse06_ev": {"mean": 1.75, "standard_deviation": 0.55, "sites": 6}, "below_conduction_edge_in_hse06_ev": {"mean": 2.93, "standard_deviation": 0.44, "sites": 6}, "above_valence_edge_by_site_in_hse06_ev": [2.02, 2.03, 0.99, 2.35, 1.14, 1.96], "above_valence_edge_where_all_carriers_are_on_or_beside_the_defect_in_hse06_ev": {"mean": 1.87, "standard_deviation": 0.51, "sites": 5}, "above_valence_edge_in_r2scan_ev": {"mean": 1.03, "standard_deviation": 0.53, "sites": 6}, "notes_on_hse06": ["At 1 of the 6 sites a carrier lies mainly on the film's atoms beyond the defect's first neighbours at charge +1, in a trap that the film has anyway or that the defect made."]}], "vertical_levels": [{"from_charge": "+2", "to_charge": "+1", "above_valence_edge_in_hse06_ev": {"mean": 2.5, "standard_deviation": 0.41, "sites": 5}, "below_conduction_edge_in_hse06_ev": {"mean": 2.17, "standard_deviation": 0.35, "sites": 5}, "above_valence_edge_by_site_in_hse06_ev": [2.61, 2.98, 1.92, null, 2.71, 2.26], "notes_on_hse06": ["At 1 of the 6 sites there is no value, as a carrier lay away from the defect, the orbital nearest the gap wasn't the defect's, the changed state wasn't found on it, or a calculation failed. The mean leaves such sites out."]}, {"from_charge": "+1", "to_charge": "+2", "above_valence_edge_in_hse06_ev": {"mean": -0.34, "standard_deviation": 0.55, "sites": 4}, "below_conduction_edge_in_hse06_ev": {"mean": 5.13, "standard_deviation": 0.35, "sites": 4}, "above_valence_edge_by_site_in_hse06_ev": [0.36, -0.97, null, -0.27, null, -0.46], "notes_on_hse06": ["At 3 of the 6 sites it lies within the valence band.", "At 2 of the 6 sites there is no value, as a carrier lay away from the defect, the orbital nearest the gap wasn't the defect's, the changed state wasn't found on it, or a calculation failed. The mean leaves such sites out."]}, {"from_charge": "+1", "to_charge": "0", "above_valence_edge_in_hse06_ev": {"mean": 2.86, "standard_deviation": 0.83, "sites": 5}, "below_conduction_edge_in_hse06_ev": {"mean": 1.82, "standard_deviation": 0.53, "sites": 5}, "above_valence_edge_by_site_in_hse06_ev": [4.12, 2.37, 1.92, 3.08, null, 2.79], "notes_on_hse06": ["At 1 of the 6 sites there is no value, as a carrier lay away from the defect, the orbital nearest the gap wasn't the defect's, the changed state wasn't found on it, or a calculation failed. The mean leaves such sites out."]}, {"from_charge": "0", "to_charge": "+1", "above_valence_edge_in_hse06_ev": {"mean": 0.33, "standard_deviation": 0.69, "sites": 3}, "below_conduction_edge_in_hse06_ev": {"mean": 4.34, "standard_deviation": 0.78, "sites": 3}, "above_valence_edge_by_site_in_hse06_ev": [null, 0.41, null, -0.39, null, 0.99], "notes_on_hse06": ["At 3 of the 6 sites there is no value, as a carrier lay away from the defect, the orbital nearest the gap wasn't the defect's, the changed state wasn't found on it, or a calculation failed. The mean leaves such sites out.", "At 1 of the 6 sites it lies within the valence band."]}, {"from_charge": "0", "to_charge": "−1", "above_valence_edge_in_hse06_ev": {"mean": 3.89, "standard_deviation": 0.72, "sites": 5}, "below_conduction_edge_in_hse06_ev": {"mean": 0.81, "standard_deviation": 0.69, "sites": 5}, "above_valence_edge_by_site_in_hse06_ev": [3.79, 4.98, 2.97, 3.78, 3.93, null], "notes_on_hse06": ["At 1 of the 6 sites it lies within the conduction band.", "At 1 of the 6 sites there is no value, as a carrier lay away from the defect, the orbital nearest the gap wasn't the defect's, the changed state wasn't found on it, or a calculation failed. The mean leaves such sites out."]}, {"from_charge": "−1", "to_charge": "0", "above_valence_edge_in_hse06_ev": {"mean": 0.75, "standard_deviation": 0.66, "sites": 4}, "below_conduction_edge_in_hse06_ev": {"mean": 4.04, "standard_deviation": 0.44, "sites": 4}, "above_valence_edge_by_site_in_hse06_ev": [1.71, 0.63, null, 0.41, null, 0.25], "notes_on_hse06": ["At 2 of the 6 sites there is no value, as a carrier lay away from the defect, the orbital nearest the gap wasn't the defect's, the changed state wasn't found on it, or a calculation failed. The mean leaves such sites out."]}, {"from_charge": "−1", "to_charge": "−2", "above_valence_edge_in_hse06_ev": {"mean": 4.26, "standard_deviation": 0.65, "sites": 6}, "below_conduction_edge_in_hse06_ev": {"mean": 0.42, "standard_deviation": 0.48, "sites": 6}, "above_valence_edge_by_site_in_hse06_ev": [5.33, 4.57, 3.69, 4.25, 3.52, 4.2], "notes_on_hse06": ["At 1 of the 6 sites it lies within the conduction band."]}, {"from_charge": "−2", "to_charge": "−1", "above_valence_edge_in_hse06_ev": {"mean": 1.84, "standard_deviation": 0.38, "sites": 6}, "below_conduction_edge_in_hse06_ev": {"mean": 2.84, "standard_deviation": 0.48, "sites": 6}, "above_valence_edge_by_site_in_hse06_ev": [1.67, 2.4, 1.52, 1.79, 1.48, 2.21]}], "u_by_charge_in_hse06_ev": {"+1": {"mean": 0.9, "standard_deviation": 0.68, "sites": 5}, "0": {"mean": 0.67, "standard_deviation": 0.73, "sites": 5}, "−1": {"mean": 0.89, "standard_deviation": 0.33, "sites": 6}}, "states_in_hse06": [{"charge": "+2", "sites_by_where_its_carriers_lie": {"on or beside the defect": 6}, "sites_where_it_is_the_lowest_of_the_charges_tried_somewhere_in_the_gap": 4, "sites_by_unpaired_electrons": {"0": 6}, "sites_with_a_new_bond_between_anions": {"C–N": 5, "C–O": 1}, "bonds_of_the_added_C": {"Si": {"mean_number": 1.8, "mean_length_angstrom": 1.89}, "N": {"mean_number": 1.0, "mean_length_angstrom": 1.34}, "O": {"mean_number": 0.2, "mean_length_angstrom": 1.33}}, "formation_energy_in_r2scan_ev": {"mean": 7.64, "standard_deviation": 1.2, "sites": 6}}, {"charge": "+1", "sites_by_where_its_carriers_lie": {"on or beside the defect": 5, "some trapped elsewhere in the film": 1}, "sites_where_it_is_the_lowest_of_the_charges_tried_somewhere_in_the_gap": 5, "sites_by_unpaired_electrons": {"1": 6}, "sites_by_element_with_most_spin": {"C": 5, "N": 1}, "sites_with_a_new_bond_between_anions": {"C–N": 6}, "the_guests_spin_and_bonds_are_of": "the 5 of these sites with no carrier elsewhere", "spin_on_the_added_C_where_the_state_has_unpaired_electrons": {"mean": 0.67, "standard_deviation": 0.07, "sites": 5}, "bonds_of_the_added_C": {"Si": {"mean_number": 1.8, "mean_length_angstrom": 1.82}, "N": {"mean_number": 1.2, "mean_length_angstrom": 1.45}}, "formation_energy_in_r2scan_ev": {"mean": 7.39, "standard_deviation": 0.75, "sites": 6}}, {"charge": "0", "sites_by_where_its_carriers_lie": {"on or beside the defect": 6}, "sites_where_it_is_the_lowest_of_the_charges_tried_somewhere_in_the_gap": 5, "sites_by_unpaired_electrons": {"2": 3, "0": 3}, "sites_by_element_with_most_spin": {"C": 3}, "sites_with_a_new_bond_between_anions": {"C–N": 3}, "spin_on_the_added_C_where_the_state_has_unpaired_electrons": {"mean": 1.6, "standard_deviation": 0.05, "sites": 3}, "bonds_of_the_added_C": {"Si": {"mean_number": 2.2, "mean_length_angstrom": 1.8}, "N": {"mean_number": 0.5, "mean_length_angstrom": 1.54}}, "formation_energy_in_r2scan_ev": {"mean": 7.97, "standard_deviation": 0.63, "sites": 6}}, {"charge": "−1", "sites_by_where_its_carriers_lie": {"on or beside the defect": 6}, "sites_where_it_is_the_lowest_of_the_charges_tried_somewhere_in_the_gap": 6, "sites_by_unpaired_electrons": {"1": 6}, "sites_by_element_with_most_spin": {"C": 6}, "spin_on_the_added_C_where_the_state_has_unpaired_electrons": {"mean": 0.77, "standard_deviation": 0.03, "sites": 6}, "bonds_of_the_added_C": {"Si": {"mean_number": 2.8, "mean_length_angstrom": 1.86}}, "formation_energy_in_r2scan_ev": {"mean": 9.44, "standard_deviation": 0.84, "sites": 6}}, {"charge": "−2", "sites_where_it_is_the_lowest_of_the_charges_tried_somewhere_in_the_gap": 6, "sites_by_unpaired_electrons": {"0": 6}, "bonds_of_the_added_C": {"Si": {"mean_number": 3.0, "mean_length_angstrom": 1.8}}, "formation_energy_in_r2scan_ev": {"mean": 11.93, "standard_deviation": 1.32, "sites": 6}}], "film": {"cells": 6, "atoms_in_a_cell": {"N": 44, "O": 22, "Si": 44}, "atoms_of_all_its_cells_by_number_of_bonds_in_r2scan": {"N": {"2": 3, "3": 257, "4": 4}, "O": {"2": 128, "3": 4}, "Si": {"4": 259, "5": 5}}, "density_in_r2scan_rvv10_g_per_cm3": 2.84, "static_dielectric_constant_in_r2scan": 6.31, "electronic_dielectric_constant_in_r2scan": 3.33, "gap_in_hse06_ev": 4.68, "gap_in_r2scan_ev": 3.73, "cells_found_to_trap_one_hole_stably_with_nothing_added_in_hse06": "6 of 6", "level_of_that_hole_above_valence_edge_in_hse06_ev": {"mean": 0.44, "standard_deviation": 0.3, "sites": 6}, "cells_found_to_trap_one_electron_stably_with_nothing_added_in_hse06": "6 of 6", "level_of_that_electron_above_valence_edge_in_hse06_ev": {"mean": 3.75, "standard_deviation": 0.5, "sites": 6}}, "run_times": ["a batch of r²SCAN relaxations in our DFT code, 137 runs (110 atoms): 11 to 730 s each on 16 vCPUs (AMD EPYC).", "a batch of r²SCAN single points in our DFT code, 6 runs (110 atoms): 8 to 13 s each on 16 vCPUs (AMD EPYC).", "a batch of HSE06 relaxations in our DFT code, 46 runs (2 to 110 atoms): 22 to 607 s each on 16 vCPUs (AMD EPYC).", "a batch of HSE06 single points in our DFT code, 12 runs (110 atoms): 23 to 934 s each on 16 vCPUs (AMD EPYC)."]}